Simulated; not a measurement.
{"formula": "TiRh", "space_group": "P4/mmm", "property": "relaxed structure and ground state", "method": {"name": "LDA", "program": "dft", "in_general": "The crystal is relaxed with density functional theory in a plane-wave PAW code, using LDA, the local density approximation, with spin. DFT starts from a learned potential's guess (PET-MAD or PET-OMat) where that lies near the starting structure, and from the starting structure too where the guess goes far. A few collinear magnetic orders are tried wherever a moment survives, and the relaxation keeps the starting symmetry unless such an order lowers it. All this is at 0 K, for perfectly ordered crystals, without zero-point energy, spin–orbit coupling, a Hubbard U or long-range dispersion forces.", "caveats": ["Its PAW files were made for PBE, and in tests two programs' LDA formation energies typically differed by 0.01 eV per atom, and by 0.02 in oxides."]}, "structure": {"cell": {"a": 2.894, "c": 3.357}, "sites": [["Ti", "1a", 0, 0, 0], ["Rh", "1d", 0.5, 0.5, 0.5]], "relaxed_in": "LDA", "starting_structure": "a calculated one from the Materials Project", "before_relaxation": {"space_group": "P4/mmm", "cell": {"a": 2.941, "c": 3.411}, "sites": [["Ti", "1a", 0, 0, 0], ["Rh", "1d", 0.5, 0.5, 0.5]]}}, "values": {"volume_Å3_per_atom": 14.06, "density_g_per_cm3": 8.91, "formation_energy_eV_per_atom": -0.749, "band_gap_eV": 0.0, "magnetic_order": "none"}, "notes_on_the_results": {"notes": ["Relaxed TiRh: space group P4/mmm, 2 atoms in the primitive cell, 14.06 Å³ per atom, 8.91 g/cm³", "Neighbours: Ti has 8 Rh at 2.65 Å and 6 Ti (4 at 2.89 and 2 at 3.36 Å). Rh has 8 Ti at 2.65 Å and 4 Rh at 2.89 Å [cuboctahedron].", "Formation energy: −0.749 eV per atom, from ω-Ti (space group P6/mmm; LDA puts this form 24 meV per atom lower than hcp Ti) and fcc Rh (space group Fm-3m).", "Magnetism: no moments. No lower state came from starting with parallel or opposed spins.", "Band gap (LDA): none, so it is a metal. The density of states at the Fermi level, averaged over about 0.1 eV, is 1.27 per eV per atom."]}, "run_times": {"this_calculation": ["LDA single point, 16 runs: from 3 s (2 atoms, 320 k-points, spin-polarised) to 7 s (4 atoms, 1,000 k-points, spin-polarised, light settings) on 4 vCPUs, summing to 77 s.", "LDA relaxation, 2 runs (2 atoms): 9 s (3,136 k-points, 6 steps) and 12 s (7,168 k-points, 5 steps) on 4 vCPUs.", "LDA single point with band energies (2 atoms, 1,536 k-points, bands at 623 k-points): 4 s on 4 vCPUs (Intel Xeon).", "Together these used 6.8 vCPU-minutes."]}}